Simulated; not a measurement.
{"formula": "Ca3PtP2", "space_group": "Pnma", "property": "electric field gradients and quadrupole couplings", "method": {"name": "r²SCAN", "program": "dft", "known_error": "In our tests on 74 crystals, 83 quadrupole couplings of various elements lay typically 10% from the measured ones, and within 25% four times in five, though small ones can be far off."}, "notes": ["The gradients are for atoms at rest. Vzz is the tensor's principal value of largest size. A coupling is the size of eQVzz/h, for the isotope's tabulated quadrupole moment Q (Stone, IAEA, INDC(NDS)-0833, 2021). A site's number counts its element's sites in the structure's order.", "Spin–orbit coupling is left out, which can move the gradients at and beside Pt. In our tests it moved some heavy elements' by next to nothing, and Bi's in Bi₂Se₃ by over half."], "caution": "Some of these results are doubtful; see the notes after them.", "values": {"sites": {"Ca1": {"Vzz_1e21_V_per_m2": -1.69, "asymmetry": 0.7, "Vzz_axis": "at 26° to its shortest bond (to Pt)", "isotope": "43Ca", "quadrupole_coupling_size_MHz": 1.66, "highest_NQR_line_MHz": 0.338}, "Ca2": {"Vzz_1e21_V_per_m2": 3.14, "asymmetry": 0.97, "Vzz_axis": "at 89° to its shortest bond (to Pt)", "isotope": "43Ca", "quadrupole_coupling_size_MHz": 3.1, "highest_NQR_line_MHz": 0.597}, "Ca3": {"Vzz_1e21_V_per_m2": 2.92, "asymmetry": 0.19, "Vzz_axis": "at 73° to its shortest bond (to Pt)", "isotope": "43Ca", "quadrupole_coupling_size_MHz": 2.88, "highest_NQR_line_MHz": 0.614}, "Pt": {"Vzz_1e21_V_per_m2": null}, "P1": {"Vzz_1e21_V_per_m2": -3.71, "asymmetry": 0.88}, "P2": {"Vzz_1e21_V_per_m2": 3.96, "asymmetry": 0.55}}}, "structure": {"cell": {"a": 11.281, "b": 4.229, "c": 11.428}, "sites": [["Ca", "4c", 0.0573, 0.25, 0.1206], ["Ca", "4c", 0.2082, 0.25, 0.8095], ["Ca", "4c", 0.3783, 0.25, 0.0519], ["Pt", "4c", 0.1265, 0.25, 0.3634], ["P", "4c", 0.3087, 0.25, 0.4894], ["P", "4c", 0.4792, 0.25, 0.811]], "relaxed_in": "r²SCAN", "starting_structure": "a calculated one from the Alexandria database"}, "ground_state": {"method": "r²SCAN", "program": "dft", "energy_above_hull_meV_per_atom": 56, "magnetic_order": "none"}, "notes_on_the_results": {"notes": ["In 10²¹ V/m², Vzz comes out as +64.0 (asymmetry 0.17) at Pt. That isn't given as a value, since it's what is left of large parts that cancel, on which our codes have disagreed.", "Where the asymmetry is near 1, Vzz's sign and axis say little.", "The remaining notes are on the crystal's structure and ground state.", "In r²SCAN, a gap as narrow as this crystal's is often half the real one, or less."]}, "run_times": {"this_property": ["r²SCAN single point with electric field gradients (24 atoms, 84 k-points): 9 s on 16 vCPUs (AMD EPYC)."]}}